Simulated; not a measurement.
{"formula": "CdSbP", "space_group": "C2", "property": "Seebeck coefficient against doping and temperature", "of": {"carriers": "holes"}, "method": {"name": "Boltzmann equation at a constant relaxation time, on HSE06's bands with spin–orbit coupling, as our own script fitted them to its levels and r²SCAN's", "program": "The DFT code and BoltzTraP2 26.3.1", "known_error": "In our tests on 16 doped crystals with gaps under 1 eV in r²SCAN, it missed 66 measured coefficients by 20 μV/K in the median, and nine in ten by under 70."}, "notes": ["BoltzTraP2 interpolated the bands from 542 k-points that symmetry leaves distinct, and misses further points near the edges by about 2 meV.", "Each mass is that of one parabolic band with as many holes and the same conductivity or Seebeck coefficient. Those are of the holes alone, and count the undoped crystal's own among them.", "While one sign of carrier conducts, the coefficient depends on how the relaxation time changes with energy, and not on its length. The second set of values has scattering in proportion to the density of states, which in doped crystals missed measurements by more, nearly always falling short, and sometimes had the wrong sign.", "The highest power factor is sought among the dopings of 10¹⁷ to 10²¹ per cm³ that give the coefficient the carriers' own sign, and leave the Fermi level within 0.5 eV of the gap.", "Doping only moves the Fermi level in the static crystal's bands, which is crude at 10²¹ per cm³. Phonon drag and polarons are left out, and whether the crystal can be so doped or so heated isn't calculated."], "caution": "Some of these results are doubtful; see the notes after them.", "values": {"net_doping_per_cm3": [1e+18, 1e+19, 1e+20, 1e+21], "seebeck_coefficient_microvolt_per_K": {"300 K": [437, 248, 101, 30], "600 K": [548, 353, 175, 60], "900 K": [347, 413, 231, 87]}, "seebeck_coefficient_with_scattering_by_density_of_states_microvolt_per_K": {"300 K": [360, 174, 49, -1], "600 K": [460, 270, 99, -1], "900 K": [32, 316, 146, 10]}, "seebeck_coefficient_by_axis_microvolt_per_K": {"best conducting": {"300 K": [438, 249, 101, 25], "600 K": [546, 351, 171, 49], "900 K": [506, 410, 223, 73]}, "second": {"300 K": [431, 242, 108, 52], "600 K": [554, 374, 206, 99], "900 K": [-184, 421, 280, 137]}, "third": {"300 K": [410, 220, 100, 89], "600 K": [602, 433, 296, 147], "900 K": [-199, 515, 376, 180]}}, "conductivity_over_relaxation_time_1e18_per_ohm_m_s": {"300 K": [0.16, 1.6, 14, 75], "600 K": [0.13, 1.3, 12, 70], "900 K": [0.18, 1.1, 10, 63]}, "conductivity_over_relaxation_time_by_axis_1e18_per_ohm_m_s": {"best conducting": {"300 K": [0.45, 4.4, 39, 190], "600 K": [0.37, 3.7, 33, 180], "900 K": [0.41, 2.9, 27, 160]}, "second": {"300 K": [0.029, 0.28, 2.4, 23], "600 K": [0.025, 0.25, 2.3, 22], "900 K": [0.094, 0.24, 2.3, 22]}, "third": {"300 K": [0.0057, 0.054, 0.34, 11], "600 K": [0.005, 0.049, 0.5, 12], "900 K": [0.029, 0.073, 0.75, 12]}}, "undoped_seebeck_coefficient_microvolt_per_K": {"600 K": 104, "900 K": 30}, "undoped_seebeck_coefficient_with_scattering_by_density_of_states_microvolt_per_K": {"600 K": -281, "900 K": -246}, "undoped_seebeck_coefficient_by_axis_microvolt_per_K": {"best conducting": {"600 K": 411, "900 K": 228}, "second": {"600 K": -330, "900 K": -199}, "third": {"600 K": -632, "900 K": -435}}, "undoped_conductivity_over_relaxation_time_1e18_per_ohm_m_s": {"600 K": 0.0081, "900 K": 0.14}, "undoped_conductivity_over_relaxation_time_by_axis_1e18_per_ohm_m_s": {"best conducting": {"600 K": 0.015, "900 K": 0.25}, "second": {"600 K": 0.0071, "900 K": 0.13}, "third": {"600 K": 0.0021, "900 K": 0.045}}, "undoped_carriers_of_each_sign_per_cm3": {"600 K": 3.2e+16, "900 K": 6.4e+17}, "fermi_level_below_the_valence_band_top_eV": {"300 K": [-0.06, 0.0, 0.1, 0.33], "600 K": [-0.19, -0.07, 0.07, 0.31], "900 K": [-0.34, -0.18, 0.02, 0.29]}, "conductivity_mass_in_electron_masses": {"300 K": [0.17, 0.18, 0.2, 0.38], "600 K": [0.21, 0.21, 0.23, 0.4], "900 K": [0.26, 0.26, 0.28, 0.44]}, "seebeck_mass_in_electron_masses": {"300 K": [0.65, 0.67, 0.79, 1.0], "600 K": [0.77, 0.78, 0.83, 1.0], "900 K": [0.86, 0.87, 0.9, 1.0]}, "highest_power_factor_over_relaxation_time_1e10_W_per_m_K2_s": {"300 K": 15, "600 K": 38, "900 K": 62}, "doping_at_that_power_factor_per_cm3": {"300 K": 7e+19, "600 K": 2e+20, "900 K": 3e+20}, "seebeck_coefficient_at_that_power_factor_microvolt_per_K": {"300 K": 119, "600 K": 141, "900 K": 156}, "gap_of_these_bands_eV": 0.69}, "structure": {"cell": {"a": 4.75, "b": 11.494, "c": 6.212, "beta": 111.72}, "sites": [["Cd", "2a", 0, 0, 0], ["Cd", "2b", 0, 0.3053, 0.5], ["Sb", "4c", 0.0273, 0.6653, 0.7815], ["P", "4c", 0.1934, 0.358, 0.1681]], "relaxed_in": "r²SCAN+rVV10", "starting_structure": "a calculated one from the Alexandria database"}, "ground_state": {"method": "r²SCAN+rVV10", "program": "dft", "energy_above_hull_meV_per_atom": 64, "magnetic_order": "none"}, "notes_on_the_results": {"notes": ["The bands are r²SCAN's, corrected by a fit to HSE06's own levels at 51 k-points. Near the edges the fit misses a point that is left out of it by about 6 meV, on average.", "The bands have a gap of 0.69 eV, against a gap of 0.47 eV in r²SCAN with spin–orbit coupling.", "Within 0.3 eV of their top, the valence bands have maxima at the zone-boundary point k = (0, 0, 0.5) (one valley), at a point near k = (0.3, 0.01, −0.33) (2 valleys, in one spin–orbit branch, 0.19 eV lower) and at a point near k = (0.32, 0.01, −0.36) (2 valleys, in one spin–orbit branch, 0.23 eV lower). Here k is in the reciprocal axes of the conventional cell. Valleys with a barrier of under 15 meV between them count as one. Where the coupling parts the spins, a valley that is named for a point may lie beside it.", "The undoped crystal's own electrons and holes change the coefficient by 10 μV/K or more up to 10¹⁸ per cm³ at 900 K, and the second set's often at heavier doping and lower temperature too. Those values hang on the gap, and on giving electrons and holes the same relaxation time.", "The undoped values hang on the gap, and the coefficient above all on the assumption that electrons and holes have the same relaxation time. At 600 and 900 K the two sets disagree even in its sign, so the bands alone don't settle it. At 600 K they hold only for a perfect crystal, since a real one's defects can outnumber so few carriers. At 300 K the gap is too wide for the sums to give them.", "The values without an axis are for grains of all orientations side by side. In so low a symmetry the axes are the conductivity's principal ones, which are found anew at each doping and temperature. It can conduct under 5% as well along the third as it does at best, so the coefficient there is of little use, and a few carriers of the other sign can set it.", "The remaining notes are on the crystal's structure and ground state.", "In r²SCAN+rVV10, a gap as narrow as this crystal's is often half the real one, or less."]}, "run_times": {"this_property": ["r²SCAN single point, 2 runs (6 atoms): 9 s (60 k-points) and 45 s (240 k-points) on 4 vCPUs.", "r²SCAN single point with band energies, 4 runs (6 atoms, 160 k-points): from 8 s (bands at 20 k-points) to 34 s (bands at 244 k-points) on 4 vCPUs (Intel Xeon), summing to 75 s.", "r²SCAN+SOC single point with band energies, 9 runs (6 atoms, 144 k-points): from 11 s (bands at 4 k-points) to 24 s (bands at 129 k-points) on 16 vCPUs (AMD EPYC), summing to 2.6 min.", "Gaussian-process model of a hybrid's correction to the bands, 3 runs: 2 to 3 s each on 4 vCPUs (AMD EPYC), summing to 7 s.", "HSE06+SOC single point with band energies, 2 runs (6 atoms, 36 k-points, light settings): 73 s (bands at 16 k-points) and 84 s (bands at 20 k-points) on 16 vCPUs (AMD EPYC).", "BoltzTraP2, band interpolation and Boltzmann transport (6 atoms, 12 bands, 542 irreducible k-points): 47 s on 4 vCPUs (AMD EPYC).", "BoltzTraP2, band interpolation and search for valleys (6 atoms, 12 bands, 542 irreducible k-points): 24 s on 4 vCPUs (AMD EPYC).", "Together these used 98 vCPU-minutes."]}}